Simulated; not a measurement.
{"formula": "Zr2NiAl5", "space_group": "Pbam", "property": "Bader charges", "method": {"name": "r²SCAN, with Bader's analysis of the density", "program": "our DFT code", "known_error": "In our tests on over 100 crystals, our DFT code's and VASP's mean charges of an element differed by 0.01 e in the median, and by about 0.3 e at most, in perchlorates, where our DFT code's match a calculation with all the electrons."}, "notes": ["Sites are numbered by element in the order of the structure's list, and are given only where an element's atoms differ by 0.05 e or more.", "A Bader charge is not an oxidation state: in a salt it's usually smaller, and in an alloy it also counts how the atoms share the space.", "Our own script averages the atoms' charges, and gives any maximum of the density on a bond between two like atoms of a non-metal or metalloid to those atoms.", "Electrons between the atoms, as in an electride, count as an atom's unless the density has a maximum there."], "values": {"mean_charges_e": {"Zr": 0.92, "Ni": -1.24, "Al": -0.12}, "charges_of_unlike_sites_e": {"Al1": -0.14, "Al2": 0.01, "Al3": -0.24}, "mean_basin_volumes_Å3": {"Zr": 15.8, "Ni": 18.3, "Al": 16.2}}, "structure": {"cell": {"a": 5.697, "b": 11.366, "c": 4.036}, "sites": [["Zr", "4g", 0.2291, 0.3685, 0], ["Ni", "2b", 0, 0, 0.5], ["Al", "2d", 0, 0.5, 0.5], ["Al", "4g", 0.2217, 0.1134, 0], ["Al", "4h", 0.0068, 0.7621, 0.5]], "relaxed_in": "r²SCAN", "starting_structure": "a calculated one from the Alexandria database"}, "ground_state": {"method": "r²SCAN", "program": "our DFT code", "energy_above_hull_meV_per_atom": 75, "magnetic_order": "none"}, "run_times": {"this_property": ["Our DFT code, r²SCAN single point with Bader charges (16 atoms, 324 k-points): 18 s on 16 vCPUs (AMD EPYC)."]}}